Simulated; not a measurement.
{"material": "NiAl on GaAs(001)", "family": "semiconductors under one contact", "design": {"semiconductor": "GaAs", "face": "(001)", "contact": "NiAl"}, "name": "NiAl on GaAs(001)", "semiconductor": "GaAs", "semiconductor_face": "(001)", "contact": "NiAl", "contact_structure": "CsCl type", "contact_space_group": "Pm-3m", "spin": "none, so any magnetic order is left out", "terminating_element": null, "segregated_element": null, "method": "Periodic cells of alternating semiconductor and contact, each with two interfaces and its own orientation of the contact, which takes the strain. The learned potential PET-MAD chose each cell's endings and arrangement. Our DFT code then relaxed all but the semiconductor's middle in r²SCAN (PAW, 480 eV). A barrier joins r²SCAN's Fermi level to the bulk's HSE06 band edges through the electrostatic potential in that middle, with spin–orbit coupling in the valence edge. It and the interface energy are means of the cell's two interfaces. The interface energy is against the bulk semiconductor and the strained contact, whose strain energy is the learned potential's, at the chemical potentials given, which are in the middle of any range that is left free, and against the pure element for any added atoms. That with no reservoir has each cell at the potentials that favour it least, of those that the two crystals allow. A relaxation has settled once its forces are under 0.12 eV/Å and the next step promises under 0.03 eV, or once they are under 0.35 eV/Å and two steps have gained under 0.03 eV.", "check_against_measurements": {"summary": "The calculated electron barriers were compared with 84 published values, for cleanly laid metals and a few silicides on 16 semiconductors, and their difference between two semiconductors under one contact was 0.42 eV off (root mean square), or 0.38 eV without two partly finished cases. Diamond, SiC, GaN and ZnO were then set aside, as their barriers had been 0.6 to 1.2 eV off in separate checks of changing the contact, and on the other eleven it was 0.30 eV off, against 0.58 eV for predicting none, with barriers that were 0.16 eV too low on average, and nearly 0.4 eV on ZnS, ZnTe and CdTe. The difference between two contacts on one III–V crystal was worse than predicting none, and so was that between two nitrides or other such compounds on Si or Ge. On Ge, counting a later comparison, six of the seven contacts that were calculated under 0.35 eV measure 0.49 to 0.60. The ordered alloys, InAs, GaSb, AlSb, AlP, BP, BAs, BeTe, CdSe, the polar faces of CdS, compound contacts on any of these but Si and Ge, hole barriers, interface energies and the effect of changing the face are unchecked.", "properties": {"electron barrier": {"bar": "missed, with an error in a change of 0.42 eV, against a bar of 0.40 and 1.50 for predicting no change, once two partly finished cases are counted", "least_change_taken_as_resolved": "0.45 eV"}}, "failed": {"a barrier's change between two contacts on one III–V crystal": "an error in a change of 0.22 eV, against a bar of 0.40 and 0.17 for predicting no change", "a barrier's change between two nitrides or other such compounds on Si or Ge": "an error in a change of 0.36 eV, against a bar of 0.40 and 0.26 for predicting no change"}}, "notes": ["arsenic's chemical potential is against its layers as r²SCAN relaxed them, which lie much further apart than in grey arsenic", "every interface is clean and at 0 K; the search lets the outer 3 to 4 Å of each crystal mix, which for a reactive metal can take up most or all of the contact, as that may be only 11 Å thick", "the search is short and can miss the lowest arrangement, and the barriers have no image lowering or band bending", "the k-mesh is shifted to leave out the zone's centre, so states at a band's very edge aren't sampled; a negative barrier means that the Fermi level lies in the band, and its size is rough", "VASP supplied the band edges' small steps from the k-mesh to the true extrema, and the spin–orbit shift"], "caution": "Some of these results are doubtful; see the notes after them.", "electron_barrier_eV": 0.79, "hole_barrier_eV": 0.44, "hse06_band_gap_eV": 1.23, "interface_energy_J_per_m2": 1.28, "interface_energy_with_no_reservoir_J_per_m2": 1.8, "values_are": "means over the cells", "cells_without_a_result": 0, "barrier_standard_error_eV": 0.11, "barrier_standard_error_is": "from these cells' scatter", "chemical_potentials_against_the_elements_eV": {"Ga": -0.45, "As": -0.45, "Ni": -0.68, "Al": -0.68}, "cells": [{"contact_face": "(100)", "contact_strains_percent": [-1.0, -1.0], "area_angstrom2": 64.3, "formula": "Al32As36Ga32Ni32", "electron_barrier_eV": 0.9, "hole_barrier_eV": 0.32, "interface_energy_J_per_m2": 1.13, "k_mesh": [4, 4, 1], "largest_force_eV_per_angstrom": 0.058, "relaxation_settled": true, "thickest_mixed_layer_angstrom": 0.0, "contact_atoms": 64, "contact_atoms_over_3.6_angstrom_from_the_semiconductors": 48, "structure_from_the_learned_potential": {"lattice_angstrom": [[8.019, 0.0, 0.0], [0.0, 8.019, 0.0], [2.0, 2.002, 36.611]], "species": ["Ni", "Ni", "Ni", "Ni", "Ni", "Ni", "Ni", "Ni", "Al", "Al", "Al", "Al", "Al", "Al", "Al", "Al", "Ni", "Ni", "Ni", "Ni", "As", "As", "As", "As", "Ga", "Ga", "Ga", "Ga", "As", "As", "As", "As", "Ga", "Ga", "Ga", "Ga", "As", "As", "As", "As", "Ga", "Ga", "Ga", "Ga", "As", "As", "As", "As", "Ga", "Ga", "Ga", "Ga", "As", "As", "As", "As", "Ga", "Ga", "Ga", "Ga", "As", "As", "As", "As", "Ga", "Ga", "Ga", "Ga", "As", "As", "As", "As", "Ga", "Ga", "Ga", "Ga", "As", "As", "As", "As", "Ga", "Ga", "Ga", "Ga", "As", "As", "As", "As", "Ni", "Ni", "Ni", "Ni", "Al", "Al", "Al", "Al", "Al", "Al", "Al", "Al", "Ni", "Ni", "Ni", "Ni", "Ni", "Ni", "Ni", "Ni", "Al", "Al", "Al", "Al", "Al", "Al", "Al", "Al", "Ni", "Ni", "Ni", "Ni", "Ni", "Ni", "Ni", "Ni", "Al", "Al", "Al", "Al", "Al", "Al", "Al", "Al"], "cartesian_positions_angstrom": [[6.01, 6.007, -15.453], [6.01, 1.997, -15.453], [2.0, 6.007, -15.453], [2.0, 1.997, -15.453], [-0.005, 4.001, -15.366], [-0.005, 8.011, -15.366], [4.004, 8.011, -15.366], [4.004, 4.002, -15.366], [4.004, 6.007, -13.948], [4.004, 1.997, -13.948], [-0.006, 6.007, -13.948], [-0.005, 1.997, -13.948], [2.0, 4.001, -13.928], [6.01, 4.001, -13.928], [2.001, 8.011, -13.928], [6.01, 8.011, -13.928], [4.008, 4.001, -12.628], [-0.002, 4.001, -12.628], [4.008, 8.011, -12.628], [-0.002, 8.011, -12.628], [4.012, 6.008, -11.378], [0.002, 6.008, -11.378], [0.002, 1.998, -11.378], [4.012, 1.998, -11.378], [2.006, 6.008, -9.938], [6.016, 6.008, -9.938], [2.006, 1.999, -9.937], [6.016, 1.999, -9.938], [2.008, 8.013, -8.513], [6.017, 8.014, -8.513], [6.017, 4.004, -8.512], [2.008, 4.004, -8.513], [0.003, -0.001, -7.1], [0.003, 4.008, -7.099], [4.012, -0.001, -7.099], [4.012, 4.008, -7.099], [4.01, 6.013, -5.672], [4.01, 2.002, -5.671], [8.02, 6.013, -5.672], [8.02, 2.003, -5.672], [6.015, 2.005, -4.253], [6.015, 6.015, -4.253], [2.005, 2.005, -4.253], [2.005, 6.015, -4.253], [6.015, 4.01, -2.835], [6.015, 0.0, -2.835], [2.005, 4.01, -2.835], [2.005, 0.0, -2.835], [0.0, 0.0, -1.418], [0.0, 4.01, -1.418], [4.01, 0.0, -1.418], [4.01, 4.01, -1.418], [0.0, 2.005, 0.0], [0.0, 6.015, 0.0], [4.01, 2.005, 0.0], [4.01, 6.015, 0.0], [2.005, 6.015, 1.418], [2.005, 2.005, 1.418], [6.015, 6.015, 1.418], [6.015, 2.005, 1.418], [2.005, 0.0, 2.835], [2.005, 4.01, 2.835], [6.015, 0.0, 2.835], [6.015, 4.01, 2.835], [4.01, 4.01, 4.253], [4.01, 0.0, 4.253], [8.019, 4.01, 4.253], [8.019, 0.0, 4.253], [4.009, 6.014, 5.67], [4.009, 2.004, 5.67], [8.018, 6.014, 5.671], [8.018, 2.004, 5.671], [2.004, 2.007, 7.099], [6.013, 2.006, 7.099], [2.004, 6.016, 7.099], [6.013, 6.016, 7.1], [2.002, 4.01, 8.512], [2.002, 8.02, 8.512], [6.012, 4.01, 8.512], [6.012, 0.001, 8.512], [4.007, 4.013, 9.936], [4.006, 8.023, 9.936], [-0.003, 4.013, 9.937], [-0.003, 8.022, 9.937], [3.999, 2.007, 11.376], [3.999, 6.017, 11.376], [8.009, 2.007, 11.376], [8.009, 6.017, 11.377], [1.993, 1.996, 12.625], [6.003, 1.996, 12.625], [6.003, 6.006, 12.625], [1.993, 6.006, 12.625], [6.002, 8.01, 13.928], [6.002, 4.0, 13.928], [1.992, 8.01, 13.928], [1.992, 4.0, 13.928], [3.998, 1.993, 13.948], [8.007, 1.993, 13.948], [3.997, 6.003, 13.948], [8.007, 6.003, 13.948], [1.993, 1.996, 15.365], [6.002, 6.005, 15.365], [6.003, 1.996, 15.365], [1.993, 6.006, 15.365], [3.998, 8.009, 15.457], [8.008, 8.009, 15.457], [8.008, 3.999, 15.457], [3.998, 3.999, 15.457], [3.998, 1.994, 16.86], [1.993, 8.01, 16.86], [3.998, 6.004, 16.86], [1.993, 4.0, 16.86], [8.008, 1.994, 16.86], [6.003, 8.009, 16.86], [8.008, 6.004, 16.86], [6.003, 4.0, 16.86], [1.994, 1.995, 18.307], [8.009, 8.009, 18.306], [1.994, 6.004, 18.307], [8.009, 3.999, 18.306], [6.004, 1.995, 18.307], [3.999, 8.009, 18.306], [6.004, 6.004, 18.307], [3.999, 3.999, 18.306], [3.999, 1.994, 19.753], [1.994, 8.009, 19.753], [3.999, 6.004, 19.753], [1.994, 3.999, 19.753], [8.008, 1.994, 19.753], [6.004, 8.009, 19.753], [8.008, 6.004, 19.753], [6.004, 3.999, 19.753]]}, "structure_relaxed_in_r2scan": {"lattice_angstrom": [[8.019, 0.0, 0.0], [0.0, 8.019, 0.0], [1.997, 2.0, 36.596]], "species": ["Ni", "Ni", "Ni", "Ni", "Ni", "Ni", "Ni", "Ni", "Al", "Al", "Al", "Al", "Al", "Al", "Al", "Al", "Ni", "Ni", "Ni", "Ni", "As", "As", "As", "As", "Ga", "Ga", "Ga", "Ga", "As", "As", "As", "As", "Ga", "Ga", "Ga", "Ga", "As", "As", "As", "As", "Ga", "Ga", "Ga", "Ga", "As", "As", "As", "As", "Ga", "Ga", "Ga", "Ga", "As", "As", "As", "As", "Ga", "Ga", "Ga", "Ga", "As", "As", "As", "As", "Ga", "Ga", "Ga", "Ga", "As", "As", "As", "As", "Ga", "Ga", "Ga", "Ga", "As", "As", "As", "As", "Ga", "Ga", "Ga", "Ga", "As", "As", "As", "As", "Ni", "Ni", "Ni", "Ni", "Al", "Al", "Al", "Al", "Al", "Al", "Al", "Al", "Ni", "Ni", "Ni", "Ni", "Ni", "Ni", "Ni", "Ni", "Al", "Al", "Al", "Al", "Al", "Al", "Al", "Al", "Ni", "Ni", "Ni", "Ni", "Ni", "Ni", "Ni", "Ni", "Al", "Al", "Al", "Al", "Al", "Al", "Al", "Al"], "cartesian_positions_angstrom": [[6.01, 6.01, -15.406], [6.01, 2.0, -15.406], [2.001, 6.01, -15.406], [2.001, 2.0, -15.406], [-0.004, 4.005, -15.375], [-0.004, 8.015, -15.375], [4.006, 8.015, -15.375], [4.006, 4.005, -15.375], [4.006, 6.01, -13.935], [4.006, 2.001, -13.935], [-0.004, 6.01, -13.935], [-0.004, 2.001, -13.935], [2.001, 4.005, -13.895], [6.011, 4.005, -13.895], [2.001, 8.015, -13.895], [6.011, 8.015, -13.895], [4.006, 4.006, -12.587], [-0.003, 4.006, -12.587], [4.006, 8.015, -12.587], [-0.003, 8.015, -12.587], [4.009, 6.01, -11.38], [-0.0, 6.01, -11.38], [-0.0, 2.001, -11.38], [4.009, 2.001, -11.38], [2.005, 6.012, -9.961], [6.015, 6.011, -9.961], [2.005, 2.002, -9.961], [6.015, 2.002, -9.961], [2.005, 8.017, -8.531], [6.015, 8.017, -8.531], [6.015, 4.007, -8.532], [2.005, 4.007, -8.532], [0.0, -0.002, -7.107], [0.0, 4.008, -7.107], [4.01, -0.002, -7.107], [4.01, 4.008, -7.107], [4.01, 6.013, -5.68], [4.01, 2.004, -5.68], [8.02, 6.013, -5.68], [8.02, 2.004, -5.68], [6.015, 2.005, -4.253], [6.015, 6.015, -4.253], [2.005, 2.005, -4.253], [2.005, 6.015, -4.253], [6.015, 4.01, -2.835], [6.015, 0.0, -2.835], [2.005, 4.01, -2.835], [2.005, 0.0, -2.835], [0.0, 0.0, -1.418], [0.0, 4.01, -1.418], [4.01, 0.0, -1.418], [4.01, 4.01, -1.418], [0.0, 2.005, 0.0], [0.0, 6.015, 0.0], [4.01, 2.005, 0.0], [4.01, 6.015, 0.0], [2.005, 6.015, 1.418], [2.005, 2.005, 1.418], [6.015, 6.015, 1.418], [6.015, 2.005, 1.418], [2.005, 0.0, 2.835], [2.005, 4.01, 2.835], [6.015, 0.0, 2.835], [6.015, 4.01, 2.835], [4.01, 4.01, 4.253], [4.01, 0.0, 4.253], [8.019, 4.01, 4.253], [8.019, 0.0, 4.253], [4.007, 6.015, 5.68], [4.007, 2.005, 5.68], [8.017, 6.015, 5.68], [8.017, 2.005, 5.68], [2.002, 2.005, 7.108], [6.012, 2.005, 7.108], [2.002, 6.014, 7.108], [6.012, 6.014, 7.108], [2.0, 4.01, 8.533], [2.0, 8.019, 8.533], [6.01, 4.01, 8.533], [6.009, -0.0, 8.533], [4.004, 4.009, 9.963], [4.004, 8.019, 9.963], [-0.006, 4.009, 9.963], [-0.006, 8.019, 9.963], [4.0, 2.004, 11.383], [4.0, 6.014, 11.382], [8.009, 2.004, 11.382], [8.009, 6.014, 11.382], [1.995, 1.998, 12.59], [6.005, 1.998, 12.59], [6.004, 6.008, 12.591], [1.995, 6.008, 12.591], [6.004, 8.011, 13.899], [6.004, 4.002, 13.898], [1.994, 8.011, 13.899], [1.994, 4.002, 13.899], [3.999, 1.996, 13.938], [8.009, 1.996, 13.938], [3.999, 6.006, 13.938], [8.009, 6.006, 13.938], [1.994, 1.996, 15.379], [6.003, 6.006, 15.379], [6.004, 1.996, 15.379], [1.994, 6.006, 15.379], [3.999, 8.01, 15.41], [8.008, 8.01, 15.41], [8.008, 4.0, 15.41], [3.999, 4.0, 15.41], [3.998, 1.996, 16.843], [1.994, 8.01, 16.842], [3.998, 6.005, 16.843], [1.994, 4.001, 16.842], [8.008, 1.996, 16.843], [6.003, 8.01, 16.842], [8.008, 6.005, 16.843], [6.003, 4.001, 16.842], [1.994, 1.996, 18.301], [8.008, 8.01, 18.301], [1.994, 6.005, 18.301], [8.008, 4.0, 18.301], [6.003, 1.996, 18.301], [3.998, 8.01, 18.301], [6.003, 6.005, 18.301], [3.998, 4.0, 18.301], [3.998, 1.995, 19.76], [1.993, 8.01, 19.758], [3.998, 6.005, 19.76], [1.993, 4.0, 19.758], [8.008, 1.995, 19.76], [6.003, 8.01, 19.758], [8.008, 6.005, 19.76], [6.003, 4.0, 19.758]]}}, {"contact_face": "(100)", "contact_strains_percent": [-1.0, -1.0], "area_angstrom2": 80.4, "formula": "Al50As46Ga40Ni42", "electron_barrier_eV": 0.68, "hole_barrier_eV": 0.55, "interface_energy_J_per_m2": 1.43, "rough_electron_barriers_at_the_semiconductors_upper_and_lower_faces_from_the_field_in_its_middle_eV": [0.8, 0.55], "k_mesh": [4, 4, 1], "largest_force_eV_per_angstrom": 0.049, "relaxation_settled": true, "thickest_mixed_layer_angstrom": 0.0, "contact_atoms": 92, "contact_atoms_over_3.6_angstrom_from_the_semiconductors": 70, "structure_from_the_learned_potential": {"lattice_angstrom": [[4.01, 8.019, 0.0], [-8.019, 4.01, 0.0], [-4.704, 0.048, 38.834]], "species": ["Al", "Al", "Al", "Al", "Al", "Al", "Al", "Al", "Al", "Al", "Ni", "Ni", "Ni", "Ni", "Ni", "Ni", "Ni", "Ni", "Ni", "Ni", "Al", "Al", "Al", "Al", "Al", "Al", "Al", "Al", "Al", "Al", "As", "As", "As", "As", "As", "As", "Ga", "Ga", "Ga", "Ga", "Ga", "As", "As", "As", "As", "As", "Ga", "Ga", "Ga", "Ga", "Ga", "As", "As", "As", "As", "As", "Ga", "Ga", "Ga", "Ga", "Ga", "As", "As", "As", "As", "As", "Ga", "Ga", "Ga", "Ga", "Ga", "As", "As", "As", "As", "As", "Ga", "Ga", "Ga", "Ga", "Ga", "As", "As", "As", "As", "As", "Ga", "Ga", "Ga", "Ga", "Ga", "As", "As", "As", "As", "As", "Ga", "Ga", "Ga", "Ga", "Ga", "As", "As", "As", "As", "As", "Ga", "Ga", "Ga", "Ga", "Ga", "As", "As", "As", "As", "As", "Ni", "Ni", "Al", "Al", "Al", "Al", "Al", "Al", "Al", "Al", "Al", "Al", "Ni", "Ni", "Ni", "Ni", "Ni", "Ni", "Ni", "Ni", "Ni", "Ni", "Al", "Al", "Al", "Al", "Al", "Al", "Al", "Al", "Al", "Al", "Ni", "Ni", "Ni", "Ni", "Ni", "Ni", "Ni", "Ni", "Ni", "Ni", "Al", "Al", "Al", "Al", "Al", "Al", "Al", "Al", "Al", "Al", "Ni", "Ni", "Ni", "Ni", "Ni", "Ni", "Ni", "Ni", "Ni", "Ni"], "cartesian_positions_angstrom": [[-5.996, 5.705, -16.61], [-2.362, 10.914, -16.597], [-5.604, 8.524, -16.6], [2.799, 7.325, -16.592], [-2.753, 8.113, -16.591], [-3.146, 5.292, -16.562], [-0.805, 2.112, -16.544], [-0.382, 4.921, -16.53], [-3.566, 2.488, -16.523], [0.029, 7.72, -16.522], [-4.377, 6.895, -15.239], [-3.989, 9.733, -15.228], [-7.613, 4.499, -15.187], [-4.79, 4.094, -15.095], [0.834, 3.311, -15.067], [1.228, 6.119, -15.05], [-1.17, 9.317, -15.019], [-1.548, 6.544, -14.996], [-1.967, 3.707, -14.946], [1.605, 8.897, -14.949], [-5.979, 5.695, -13.811], [-2.816, 8.158, -13.754], [-5.536, 8.465, -13.744], [2.874, 7.259, -13.729], [-2.454, 10.958, -13.724], [-3.23, 5.362, -13.712], [-0.711, 2.065, -13.673], [-3.611, 2.578, -13.634], [-0.338, 4.883, -13.629], [0.023, 7.764, -13.38], [-4.141, 8.25, -11.698], [-0.015, 6.014, -11.481], [-3.938, 11.177, -11.423], [0.033, 9.783, -11.407], [-4.022, 5.864, -11.347], [-0.012, 1.63, -11.287], [2.012, 6.086, -10.056], [-1.934, 10.136, -9.994], [-1.946, 6.0, -9.95], [-2.07, 1.937, -9.888], [-6.019, 5.956, -9.844], [-2.035, 8.062, -8.594], [2.023, 4.052, -8.593], [-1.974, 3.992, -8.535], [1.971, 7.979, -8.466], [-5.986, 3.994, -8.425], [-4.008, 8.024, -7.126], [0.028, 4.011, -7.113], [-0.057, 8.021, -7.094], [-3.95, 4.012, -7.058], [3.988, 8.0, -7.057], [-4.008, 1.999, -5.671], [-4.004, 6.031, -5.683], [-4.011, 10.002, -5.673], [0.005, 2.009, -5.682], [-0.008, 6.01, -5.686], [2.005, 6.015, -4.253], [-2.005, 2.005, -4.253], [-2.005, 6.015, -4.253], [-2.005, 10.024, -4.253], [-6.015, 6.015, -4.253], [2.005, 8.019, -2.835], [-2.005, 4.01, -2.835], [-2.005, 8.019, -2.835], [-6.015, 4.01, -2.835], [2.005, 4.01, -2.835], [-4.01, 8.019, -1.418], [4.01, 8.019, -1.418], [0.0, 4.01, -1.418], [0.0, 8.019, -1.418], [-4.01, 4.01, -1.418], [-4.01, 10.024, 0.0], [0.0, 2.005, 0.0], [0.0, 6.015, 0.0], [-4.01, 2.005, 0.0], [-4.01, 6.015, 0.0], [-2.005, 6.015, 1.418], [-2.005, 10.024, 1.418], [-6.015, 6.015, 1.418], [2.005, 6.015, 1.418], [-2.005, 2.005, 1.418], [-2.005, 8.019, 2.835], [-6.015, 4.01, 2.835], [2.005, 4.01, 2.835], [2.005, 8.019, 2.835], [-2.005, 4.01, 2.835], [0.0, 4.01, 4.253], [0.0, 8.019, 4.253], [-4.01, 4.01, 4.253], [-4.01, 8.019, 4.253], [0.0, 0.0, 4.253], [-0.004, 6.006, 5.67], [-4.01, 2.007, 5.671], [-4.012, 6.018, 5.674], [-4.018, 10.021, 5.674], [0.001, 2.008, 5.674], [-2.009, 10.022, 7.085], [-2.006, 6.005, 7.09], [-2.003, 2.027, 7.092], [1.994, 5.996, 7.096], [-6.017, 6.031, 7.099], [1.976, 8.019, 8.466], [-5.987, 4.014, 8.485], [-2.021, 8.005, 8.503], [-1.97, 4.027, 8.541], [-6.015, 8.016, 8.574], [-4.018, 12.018, 9.831], [-0.012, 8.063, 9.9], [-3.994, 3.994, 9.93], [-3.995, 7.978, 9.988], [0.024, 4.047, 10.054], [-3.918, 10.058, 11.277], [-0.213, 1.932, 11.284], [-0.036, 10.025, 11.389], [-0.115, 6.167, 11.451], [-3.969, 5.919, 11.491], [2.032, 5.377, 12.302], [-6.167, 6.556, 12.309], [-1.547, 10.126, 13.383], [-2.598, 1.799, 13.409], [-1.825, 7.265, 13.564], [-2.327, 4.628, 13.628], [0.188, 1.368, 13.637], [-4.322, 10.55, 13.638], [-4.676, 7.795, 13.647], [0.534, 4.132, 13.65], [0.93, 6.939, 13.656], [-5.072, 4.986, 13.661], [-0.26, 8.58, 14.929], [2.523, 8.232, 14.935], [-3.897, 3.333, 14.942], [-6.664, 3.686, 14.942], [-2.997, 8.928, 14.968], [-1.131, 2.981, 14.991], [2.111, 5.379, 15.105], [-6.257, 6.549, 15.109], [-0.72, 5.734, 15.13], [-3.43, 6.191, 15.148], [-2.69, 1.752, 16.47], [-1.453, 10.16, 16.466], [-4.268, 10.577, 16.466], [0.125, 1.342, 16.472], [0.928, 6.99, 16.497], [-5.072, 4.932, 16.496], [0.521, 4.143, 16.514], [-4.666, 7.783, 16.508], [-1.84, 7.385, 16.53], [-2.298, 4.532, 16.535], [-3.479, 6.163, 17.947], [-3.888, 3.337, 17.943], [-0.257, 8.58, 17.953], [-0.664, 5.758, 17.959], [-6.288, 6.547, 17.922], [-6.686, 3.742, 17.904], [-3.064, 8.983, 17.926], [-1.078, 2.935, 17.948], [2.544, 8.175, 17.915], [2.148, 5.374, 17.921], [-1.877, 7.37, 19.386], [-2.28, 4.55, 19.388], [-2.67, 1.745, 19.394], [0.948, 6.967, 19.384], [-4.68, 7.769, 19.372], [-5.09, 4.951, 19.377], [-1.48, 10.173, 19.388], [0.547, 4.15, 19.378], [0.144, 1.338, 19.378], [-4.272, 10.577, 19.374], [-3.498, 6.166, 20.82], [-3.904, 3.364, 20.84], [-0.282, 8.574, 20.834], [-0.664, 5.76, 20.81], [-6.264, 6.557, 20.833], [-6.682, 3.749, 20.852], [-3.093, 8.976, 20.836], [-1.056, 2.938, 20.822], [2.568, 8.146, 20.841], [2.166, 5.352, 20.83]]}, "structure_relaxed_in_r2scan": {"lattice_angstrom": [[4.01, 8.019, 0.0], [-8.019, 4.01, 0.0], [-4.704, 0.05, 38.887]], "species": ["Al", "Al", "Al", "Al", "Al", "Al", "Al", "Al", "Al", "Al", "Ni", "Ni", "Ni", "Ni", "Ni", "Ni", "Ni", "Ni", "Ni", "Ni", "Al", "Al", "Al", "Al", "Al", "Al", "Al", "Al", "Al", "Al", "As", "As", "As", "As", "As", "As", "Ga", "Ga", "Ga", "Ga", "Ga", "As", "As", "As", "As", "As", "Ga", "Ga", "Ga", "Ga", "Ga", "As", "As", "As", "As", "As", "Ga", "Ga", "Ga", "Ga", "Ga", "As", "As", "As", "As", "As", "Ga", "Ga", "Ga", "Ga", "Ga", "As", "As", "As", "As", "As", "Ga", "Ga", "Ga", "Ga", "Ga", "As", "As", "As", "As", "As", "Ga", "Ga", "Ga", "Ga", "Ga", "As", "As", "As", "As", "As", "Ga", "Ga", "Ga", "Ga", "Ga", "As", "As", "As", "As", "As", "Ga", "Ga", "Ga", "Ga", "Ga", "As", "As", "As", "As", "As", "Ni", "Ni", "Al", "Al", "Al", "Al", "Al", "Al", "Al", "Al", "Al", "Al", "Ni", "Ni", "Ni", "Ni", "Ni", "Ni", "Ni", "Ni", "Ni", "Ni", "Al", "Al", "Al", "Al", "Al", "Al", "Al", "Al", "Al", "Al", "Ni", "Ni", "Ni", "Ni", "Ni", "Ni", "Ni", "Ni", "Ni", "Ni", "Al", "Al", "Al", "Al", "Al", "Al", "Al", "Al", "Al", "Al", "Ni", "Ni", "Ni", "Ni", "Ni", "Ni", "Ni", "Ni", "Ni", "Ni"], "cartesian_positions_angstrom": [[-5.995, 5.705, -16.638], [-2.357, 10.921, -16.614], [-5.609, 8.526, -16.614], [2.791, 7.32, -16.604], [-2.749, 8.117, -16.605], [-3.142, 5.293, -16.569], [-0.806, 2.113, -16.551], [-0.384, 4.93, -16.541], [-3.565, 2.484, -16.53], [0.033, 7.711, -16.534], [-4.376, 6.906, -15.254], [-3.988, 9.732, -15.235], [-7.618, 4.49, -15.199], [-4.768, 4.088, -15.099], [0.816, 3.33, -15.082], [1.217, 6.127, -15.025], [-1.157, 9.31, -15.03], [-1.535, 6.539, -14.997], [-1.969, 3.706, -14.941], [1.6, 8.89, -14.955], [-5.982, 5.7, -13.862], [-2.82, 8.151, -13.759], [-5.539, 8.474, -13.742], [2.88, 7.266, -13.726], [-2.442, 10.951, -13.748], [-3.234, 5.367, -13.698], [-0.706, 2.059, -13.659], [-3.611, 2.559, -13.616], [-0.346, 4.891, -13.604], [0.02, 7.763, -13.359], [-4.136, 8.227, -11.686], [-0.012, 6.023, -11.452], [-3.963, 11.201, -11.414], [0.033, 9.772, -11.375], [-3.985, 5.832, -11.307], [-0.049, 1.645, -11.247], [2.032, 6.093, -10.053], [-1.965, 10.136, -10.012], [-1.939, 6.013, -9.914], [-2.08, 1.945, -9.849], [-6.019, 5.958, -9.861], [-2.034, 8.077, -8.572], [2.022, 4.055, -8.59], [-1.979, 4.001, -8.505], [1.965, 7.981, -8.438], [-5.994, 3.998, -8.425], [-4.014, 8.024, -7.128], [0.028, 4.007, -7.11], [-0.058, 8.023, -7.083], [-3.962, 4.02, -7.055], [3.991, 8.0, -7.054], [-4.01, 2.004, -5.663], [-4.005, 6.036, -5.675], [-4.012, 10.002, -5.666], [0.007, 2.008, -5.675], [-0.01, 6.008, -5.678], [2.005, 6.015, -4.253], [-2.005, 2.005, -4.253], [-2.005, 6.015, -4.253], [-2.005, 10.024, -4.253], [-6.015, 6.015, -4.253], [2.005, 8.019, -2.835], [-2.005, 4.01, -2.835], [-2.005, 8.019, -2.835], [-6.015, 4.01, -2.835], [2.005, 4.01, -2.835], [-4.01, 8.019, -1.418], [4.01, 8.019, -1.418], [0.0, 4.01, -1.418], [0.0, 8.019, -1.418], [-4.01, 4.01, -1.418], [-4.01, 10.024, 0.0], [0.0, 2.005, 0.0], [0.0, 6.015, 0.0], [-4.01, 2.005, 0.0], [-4.01, 6.015, 0.0], [-2.005, 6.015, 1.418], [-2.005, 10.024, 1.418], [-6.015, 6.015, 1.418], [2.005, 6.015, 1.418], [-2.005, 2.005, 1.418], [-2.005, 8.019, 2.835], [-6.015, 4.01, 2.835], [2.005, 4.01, 2.835], [2.005, 8.019, 2.835], [-2.005, 4.01, 2.835], [0.0, 4.01, 4.253], [0.0, 8.019, 4.253], [-4.01, 4.01, 4.253], [-4.01, 8.019, 4.253], [0.0, 0.0, 4.253], [-0.005, 6.006, 5.663], [-4.012, 2.006, 5.662], [-4.014, 6.02, 5.665], [-4.02, 10.022, 5.667], [0.006, 2.008, 5.665], [-2.01, 10.02, 7.078], [-2.009, 6.013, 7.08], [-2.003, 2.016, 7.075], [1.994, 5.997, 7.089], [-6.014, 6.026, 7.095], [1.981, 8.024, 8.452], [-5.989, 4.005, 8.476], [-2.01, 8.009, 8.497], [-2.003, 4.021, 8.511], [-6.022, 8.015, 8.549], [-4.017, 12.02, 9.821], [0.004, 8.045, 9.904], [-4.007, 3.986, 9.936], [-3.994, 7.974, 9.966], [-0.021, 4.05, 9.986], [-3.936, 10.052, 11.247], [-0.174, 1.948, 11.243], [-0.036, 10.014, 11.394], [-0.107, 6.124, 11.431], [-3.954, 5.929, 11.486], [2.038, 5.422, 12.325], [-6.152, 6.514, 12.322], [-1.541, 10.126, 13.391], [-2.606, 1.806, 13.412], [-1.826, 7.271, 13.576], [-2.326, 4.626, 13.623], [0.165, 1.37, 13.616], [-4.296, 10.558, 13.623], [-4.668, 7.795, 13.638], [0.532, 4.132, 13.635], [0.912, 6.962, 13.648], [-5.055, 4.966, 13.662], [-0.26, 8.584, 14.945], [2.516, 8.232, 14.956], [-3.889, 3.333, 14.965], [-6.656, 3.695, 14.966], [-3.001, 8.925, 14.972], [-1.129, 2.983, 14.975], [2.11, 5.379, 15.08], [-6.256, 6.549, 15.089], [-0.713, 5.732, 15.124], [-3.435, 6.191, 15.156], [-2.688, 1.761, 16.473], [-1.449, 10.156, 16.464], [-4.269, 10.572, 16.456], [0.12, 1.359, 16.465], [0.921, 6.984, 16.495], [-5.069, 4.937, 16.498], [0.524, 4.142, 16.515], [-4.674, 7.786, 16.507], [-1.841, 7.383, 16.529], [-2.29, 4.531, 16.536], [-3.48, 6.165, 17.934], [-3.886, 3.337, 17.937], [-0.257, 8.581, 17.947], [-0.662, 5.76, 17.95], [-6.287, 6.546, 17.913], [-6.688, 3.744, 17.874], [-3.067, 8.985, 17.909], [-1.076, 2.935, 17.96], [2.543, 8.174, 17.886], [2.146, 5.383, 17.916], [-1.878, 7.375, 19.4], [-2.279, 4.55, 19.407], [-2.672, 1.743, 19.411], [0.948, 6.971, 19.404], [-4.679, 7.772, 19.384], [-5.094, 4.952, 19.391], [-1.48, 10.174, 19.397], [0.549, 4.154, 19.394], [0.144, 1.338, 19.39], [-4.268, 10.578, 19.382], [-3.503, 6.166, 20.847], [-3.92, 3.371, 20.884], [-0.292, 8.578, 20.879], [-0.668, 5.768, 20.857], [-6.26, 6.559, 20.873], [-6.685, 3.748, 20.889], [-3.095, 8.982, 20.881], [-1.045, 2.935, 20.868], [2.586, 8.143, 20.877], [2.178, 5.357, 20.874]]}}], "notes_on_the_results": {"notes": ["in cells 1 and 2 the two interfaces together are rich in the semiconductor's anions, as the search could choose among a face's endings and add atoms; a real contact with fewer to draw on could have another barrier", "the search could add or remove atoms at the chemical potentials given, as if from a reservoir, and the interface energy includes what that gained; had the two crystals been their only source, with pure elements left over, the same cells would give 1.80 J/m², or less if those elements reacted in turn", "the calculated gap is 0.2 to 0.4 eV narrower than the measured one"]}, "run_times": ["structure search with the learned potential PET-MAD, 6 runs (107 to 178 atoms): 323 to 875 s each on 16 vCPUs (AMD EPYC, Intel Xeon).", "r²SCAN relaxation in our DFT code, 2 runs (132 to 178 atoms): 117 to 292 s each on 16 vCPUs (AMD EPYC).", "r²SCAN single point in our DFT code (132 atoms): 730 s on 16 vCPUs (AMD EPYC).", "r²SCAN single point in our DFT code (178 atoms): 246 s on 60 vCPUs (Intel Xeon)."]}